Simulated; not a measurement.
{"formula": "SrCaRh2In4", "space_group": "Amm2", "property": "orbital make-up of the electronic states", "method": {"name": "r²SCAN, with Löwdin's projections of the states", "program": "our DFT code", "known_error": "In our tests on 61 crystals, our DFT code and VASP agreed within 0.05 eV on a centre and 1 point on a share nine times in ten, but another choice of orbitals often changes a share by 10 to 60% of itself, and typically moves a centre by 0.1 eV, or by 0.3 for an early metal's d and 0.7 for a metal's p."}, "notes": ["Our DFT code projects the states on free atoms' orbitals, made orthogonal by Löwdin's method, and our own script averages over energy, so counts and shares are approximate.", "A shell's centre is the mean energy of the middle 80% of its filled states, over all its element's atoms, and its marks are the means around their 10% and 90% points. Its count includes its share of the bonds, so a formally empty shell has one too.", "Energies are from the Fermi level, and states are counted down to −12 eV, or −17 for In 5s and In 5p. A shell may have gaps between its marks, so its centre is a mean and needn't be a level. Weight in a distant band can pull a mark far out, and the centre too.", "Densities of states are of both spins, and are converged to about 5%, except beside narrow peaks and in dips. Those at the Fermi level are averaged over about 0.1 eV, so beside a steep edge they take in its tail.", "The rest of the states lies in shells that aren't named, such as most elements' outer s, or in no orbital, as between the atoms. Most metals' empty p shells aren't projected on, so their neighbours' counts and shares take in part of that weight.", "The empty d shells of Sr and Ca are projected on for the shares, and not for the counts.", "The d shells of Sr and Ca are wide enough to take in part of the neighbours' states, so their weight at the Fermi level can be too high.", "These states are calculated without spin–orbit coupling, which would split In 5p."], "structure": {"cell": {"a": 7.897, "b": 4.409, "c": 10.621}, "sites": [["Sr", "2a", 0, 0, 0], ["Ca", "2b", 0.5, 0, 0.1223], ["Rh", "2a", 0, 0, 0.2777], ["Rh", "2b", 0.5, 0, 0.8456], ["In", "4c", 0.2001, 0, 0.7136], ["In", "4c", 0.3068, 0, 0.408]], "relaxed_in": "r²SCAN", "starting_structure": "a calculated one from the Open Quantum Materials Database"}, "values": {"filled_shells": {"Rh 4d": {"electrons_per_atom": 8.6, "centre_eV": -1.99, "lower_mark_eV": -3.4, "upper_mark_eV": -0.9}, "In 5s": {"electrons_per_atom": 1.2, "centre_eV": -5.71, "lower_mark_eV": -7.8, "upper_mark_eV": -2.0}, "In 5p": {"electrons_per_atom": 2.3, "centre_eV": -2.57, "lower_mark_eV": -6.1, "upper_mark_eV": -0.4}}, "states_at_the_fermi_level_per_eV_per_atom": 0.46, "mean_states_per_eV_per_atom_in_ranges_from_the_fermi_level": {"−1.5 to 0 eV": 0.65, "−0.3 to 0 eV": 0.53, "0 to 0.3 eV": 0.46, "0 to 1.5 eV": 0.4}, "shares_at_the_fermi_level_percent": {"In 5p": 46, "Rh 4d": 26, "Sr 4d": 8, "Ca 3d": 7, "In 5s": 5, "the rest": 7}, "states_at_the_fermi_level_per_eV_per_atom_of_its_element": {"Sr 4d": 0.31, "Ca 3d": 0.26, "Rh 4d": 0.48, "In 5s": 0.049, "In 5p": 0.43}}, "ground_state": {"method": "r²SCAN", "program": "our DFT code", "energy_above_hull_meV_per_atom": 7, "magnetic_order": "none"}, "notes_on_the_results": {"notes": ["Within 1.5 eV of the Fermi level the density of states, per eV and atom and averaged over about 0.1 eV, is highest (0.90) at the lower end of that range. Within 1.5 eV of the Fermi level it is lowest (0.27) at the upper end of that range."]}, "run_times": {"this_property": ["Our DFT code, r²SCAN single point with density of states, 2 runs (8 atoms, 405 k-points, 2,304-point k-mesh for the density of states): 47 to 53 s each on 16 vCPUs (AMD EPYC).", "Of these, the runs added for the analysis of the shells (methods run: r²SCAN) used 14 vCPU-minutes.", "Of these, the runs added for the analysis of the Fermi level (methods run: r²SCAN) used 13 vCPU-minutes.", "A calculation may also rest on runs that weren't added for it."]}}